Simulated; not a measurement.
{"formula": "Sr3Cr2NbO9", "space_group": "P-3m1", "property": "infrared spectrum", "method": {"name": "PBEsol+U (U = 2.8 eV on Cr), from the harmonic vibrations at Γ and the Born charges", "program": "dft", "known_error": "In our tests of r²SCAN on 200 measured infrared and Raman lines of 41 crystals, half of the frequencies were within 1.6% and nine in ten within 7%, soft ones worst, but no intensity was compared with a measurement; none of those tests was on a magnet or was in PBEsol+U."}, "notes": ["By symmetry, the optical modes are 4A1g + 5Eg, seen in Raman spectra alone; 7A2u + 9Eu, seen in infrared spectra alone; and 2A1u + A2g, seen in neither.", "Only a few kinds of bond are examined in naming a mode's motion, so it may also stretch others.", "The magnetic order has less symmetry than the atoms, and the modes are averaged over its domains, so any splitting that it causes is left out.", "The lines are at their harmonic, transverse frequencies, and a negative one is imaginary. Stability away from Γ wasn't calculated. Intensities are areas, averaged over directions and for a mole of the formula as it's written. A relative one has the largest as 100, and is null where symmetry forbids the line. Brackets give the direction of the field that is absorbed. Only the main shares of the kinetic energy are given.", "The remaining notes are on the crystal's structure and ground state.", "r²SCAN+U can choose the wrong magnetic order, or give one to a crystal that really has none."], "caution": "Some of these results are doubtful; see the notes after them.", "values": {"infrared_active_lines": 16, "strongest_line_cm-1": null}, "structure": {"cell": {"a": 5.513, "c": 6.769}, "sites": [["Sr", "1a", 0, 0, 0], ["Sr", "2d", "1/3", "2/3", 0.322], ["Cr", "2d", "1/3", "2/3", 0.8425], ["Nb", "1b", 0, 0, 0.5], ["O", "3e", 0.5, 0, 0], ["O", "6i", 0.1683, 0.8317, 0.669]], "relaxed_in": "r²SCAN+U (U = 1 eV on Cr)", "starting_structure": "a calculated one from the Alexandria database"}, "ground_state": {"method": "r²SCAN+U", "program": "dft", "energy_above_hull_meV_per_atom": 17, "magnetic_order": "antiferromagnetic"}, "notes_on_the_results": {"notes": ["In r²SCAN+U the gap is under 0.3 eV, so the crystal was relaxed again in PBEsol+U, with a U of 2.8 eV on Cr. These results are for that crystal, and the structure that is given is the one from which it began. The new cell is 1.3% smaller, and its gap on the k-mesh is 0.19 eV. In PBEsol+U the least direct gap is only 0.28 eV, under our limit of 0.3 eV, below which the response to a field may not be converged. So the spectrum's numbers are only as calculated, and the instability is unsure too. None but the number of lines counts as a value.", "The mode at 340i cm⁻¹ would give the strongest line if its frequency were real.", "The Born charges, as means over directions and each element's atoms, are 2.59 for Sr, 2.94 for Cr, 10.45 for Nb and −2.68 for O. A line's dipole needn't follow from the mean Born charges, since their principal values run from 1.79 to 2.95 for Sr, from 0.30 to 4.26 for Cr, from 8.57 to 14.22 for Nb and from −7.47 to 2.60 for O.", "An imaginary frequency means that in PBEsol+U the crystal would distort along that vibration. Moving the atoms along the vibration at 340i cm⁻¹ would lower the space group to P3m1.", "The remaining notes are on the crystal's structure and ground state.", "The pattern of the opposed spins is in doubt, since the order that was lowest in rougher runs seems to lack a change of structure by which the ground state gained.", "In its magnetic order, a distortion strains the crystal by up to 1.0% and shifts atoms by up to 0.05 Å, which is averaged out in the structure that is given.", "In our tests on oxides of tetravalent or pentavalent Cr, so narrow a gap in r²SCAN with a U was typically a quarter of HSE06's. So it may be several times too narrow, though the only one that we could set against measurement was too wide."]}, "run_times": {"this_property": ["PBEsol+U single point, 7 runs (30 atoms, spin-polarised): from 14 s (36 k-points) to 69 s (144 k-points) on 16 vCPUs, summing to 3.3 min.", "PBEsol+U search for the lowest filling of the orbitals (30 atoms, 8 k-points, spin-polarised, light settings): 3.6 min on 4 vCPUs (AMD EPYC).", "PBEsol+U relaxation, 2 runs (30 atoms, spin-polarised): 49 s (120 k-points, 2 steps) and 85 s (64 k-points, 8 steps) on 16 vCPUs (Intel Xeon).", "PBEsol+U single point with band energies, 3 runs (30 atoms, 120 k-points, spin-polarised): from 67 s (bands at 60 k-points) to 2.2 min (bands at 218 k-points) on 16 vCPUs (Intel Xeon), summing to 4.5 min.", "PBEsol+U DFPT Γ-point phonons, permittivity and Born charges with their ground state (30 atoms, 120 k-points, spin-polarised): 4.2 h on 32 vCPUs (Intel Xeon).", "Together these used 136 vCPU-hours."]}}